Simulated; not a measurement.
{"formula": "Pd2TiAl", "space_group": "P4/mmm", "property": "electric field gradients and quadrupole couplings", "method": {"name": "r²SCAN", "program": "dft", "known_error": "In our tests on 74 crystals, none a known magnet or with a U, 83 quadrupole couplings lay typically 10% from the measured ones, but small ones can be far off, and in four salts with nearly degenerate d orbitals Fe's Mössbauer splittings were mostly 1.6 to 3 times too large."}, "notes": ["The gradients are for atoms at rest. Vzz is the tensor's principal value of largest size. A coupling is the size of eQVzz/h, for the isotope's tabulated quadrupole moment Q (Stone, IAEA, INDC(NDS)-0833, 2021).", "The gradients are those of the magnetic state, whose order, uneven filling of the orbitals or slight distortion can give a site a gradient or an asymmetry that the structure's symmetry forbids. Where it makes a site's atoms differ, the largest is given. An NQR line leaves out the hyperfine field of that order, which would split it.", "The remaining notes are on the crystal's structure and ground state.", "r²SCAN can give a metal moments that are too large, or that the real one lacks, and can choose the wrong order."], "caution": "Some of these results are doubtful; see the notes after them.", "values": {"sites": {"Pd": {"Vzz_1e21_V_per_m2": null}, "Ti": {"Vzz_1e21_V_per_m2": 0.33, "asymmetry": 0.0, "isotope": "49Ti", "quadrupole_coupling_size_MHz": 2.0, "highest_NQR_line_MHz": 0.428}, "Al": {"Vzz_1e21_V_per_m2": -0.03}}}, "structure": {"cell": {"a": 2.907, "c": 7.025}, "sites": [["Pd", "2g", 0, 0, 0.2735], ["Ti", "1c", 0.5, 0.5, 0], ["Al", "1d", 0.5, 0.5, 0.5]], "relaxed_in": "r²SCAN", "starting_structure": "a calculated one from the Alexandria database"}, "ground_state": {"method": "r²SCAN", "program": "dft", "energy_above_hull_meV_per_atom": 20, "magnetic_order": "antiferromagnetic"}, "notes_on_the_results": {"notes": ["In 10²¹ V/m², Vzz comes out as +0.16 (asymmetry 0.00) at Pd. That isn't given as a value, since it changes much with the k-points.", "By Löwdin's projections, Al's p orbital along the axis of Vzz holds 0.87 electrons, and the two across it 0.76 each on average. These counts move charge from anions to cations, so they compare only between sites with like neighbours, and to about 0.03 electron. In our tests an imbalance of under 0.2 electron followed the gradient poorly.", "At Ti, a coarser mesh of k-points may change the gradient by up to a quarter, or by 0.04 × 10²¹ V/m² where it is small.", "At Al the asymmetry comes out as 0.00, with Vzz along c, and 27Al's coupling and highest NQR line as 0.118 and 0.035 MHz. Only Vzz is given as a value, and it shows only that the gradient is near zero, since in a metal so small a one may be mostly the k-mesh's noise.", "The remaining notes are on the crystal's structure and ground state.", "The crystal lies 20 meV per atom above another structure of this formula, one from the Materials Project in space group Fm-3m."]}, "run_times": {"this_property": ["r²SCAN single point with electric field gradients, 2 runs (8 atoms, spin-polarised): 9 s (1,536 k-points) and 30 s (3,136 k-points) on 16 vCPUs (AMD EPYC).", "r²SCAN single point (8 atoms, 1,728 k-points, spin-polarised): 11 s on 16 vCPUs (AMD EPYC).", "Together these used 13 vCPU-minutes."]}}